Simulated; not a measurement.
{"subject": "Diffusion of one Ru adatom on Co(0001) with Si in a quarter of its top layer", "series": ["Adatoms on Co(0001) with Si in a quarter of its top layer, in which the adatom changes", "Ru adatoms on Co(0001), with a solute in a quarter of its top layer, in which the solute changes"], "substrate": "The cell has Co₆₀Si₄ and one adatom, in 10.06 × 10.06 Å at 60°, and is 22.0 Å high. It was cut from the hcp crystal (a = 2.516 Å in RPBE, and r²SCAN+rVV10's c/a of 1.626), with close-packed rows along x, and its lowest 32 atoms are held. The added element's arrangement is a chosen model, p(2×2), and wasn't compared with others, such as mixed, clustered or misfitted ones. In RPBE the slab's moments of over 0.3 μB are all parallel. The clean slab was relaxed in each semilocal method, also from one random shake, which found nothing lower by over 0.02 eV. No other reconstruction was tried, whatever the real face does.", "method": {"RPBE": "Plane-wave PAW in the DFT code, with a cutoff of 420 eV (the middle of a smooth one), 3 × 3 k-points centred on Γ, Gaussian smearing of 0.15 eV extrapolated to zero, and a dipole correction. Spin is collinear, with a free moment. Each site and saddle is converged to 0.03 eV/Å on DFT's own forces, and each saddle's DFT curvature along its path is negative or nearly zero, unless a doubt says otherwise. Forces had an SCF tolerance of 1e-6 eV an atom, which is looser than the default. Each energy had the default, and the program's search for lower electronic states. In a magnetic slab that search keeps the order of the slab's moments.", "r²SCAN+rVV10": "Converged in the same way at its own lattice constant (-2.1%), with a cutoff of 510 eV. Its points began at RPBE's, and it had no search of its own for other sites or paths.", "search": "The learned potential PET-OMat-S v1.0.0, corrected to this case's 22 RPBE points, proposed the structures. From 10 unlike places it found 3 sites and traced 5 paths between sites, and 6 exchanges with one surface atom, of which DFT followed the lowest if it came within about 0.6 eV of the hops. Every energy here is DFT's, but which sites a saddle joins, and the stability of each point in other directions, rest on that corrected potential. An exchange that DFT didn't follow can still end far below the adatom's lowest site.", "left_out": "The energies have no zero-point or thermal part, and no spin–orbit coupling. The cell is neutral, and the surface has no defects but those named."}, "known_errors": ["No measurement on a strained, capped, alloyed or partly covered metal was compared. Against 87 measured barriers on flat faces, mostly of metals, r²SCAN+rVV10's median error is 26% (0.08 eV), more often too high than too low, which misses our mark of 20%. Between cases that share an adatom or a substrate and differ by over 0.1 eV, it has the right order in 169 of 186 pairs, with a mean error of 47% of the mean difference. The measurements have errors too, and those of different laboratories sometimes differ severalfold. On the 67 that all three have, the median errors are 25% in r²SCAN+rVV10, 26% in PBEsol and 19% in RPBE.", "Against 26 measured adsorption energies of metal atoms, nearly all on metals, r²SCAN+rVV10's median error is 26% (0.53 eV; always guessing the measured median gives 15%), and it binds too strongly in 21. That misses our mark of 10%.", "A harder search from other starts, begun on another potential, was made for 24 random cases of this sort. It changed none of 31 barriers by over 0.03 eV, and 2 more had a value in only one of the searches. Rearranged structures are only met by chance, and it met one over 0.1 eV below the usual search's lowest in 1 of those cases. In one its lowest site was 1.6 eV (20%) higher.", "In 15 random cases on flat metals, two more layers with a finer k-mesh and more vacuum changed barriers by a mean of 0.01 eV (2% of their mean size) and at most 0.03 eV, and adsorption energies by a mean of 0.04 eV (1% or less of their mean size) and at most 0.14 eV. In 1 case the larger cell gave no barrier. In one more the two cells' lowest sites were unlike structures, 2.8 eV apart.", "In 11 random cases on flat metals, a wider cell changed barriers by a mean of 0.01 eV (3% of their mean size) and at most 0.07 eV, and adsorption energies by a mean of 0.04 eV (1% of their mean size) and at most 0.11 eV. In one more the two cells' lowest sites were unlike structures, 1.1 eV apart."], "meanings": "An adsorption energy is from the clean slab and the free atom, and is negative where the atom binds. A barrier for hopping is the highest saddle on the lowest route that was found from the adatom's lowest site to a copy of it, less that site's energy. A structure counts as rearranged, and not as a site, if an atom of the slab has left its place, or if the adatom lies over 2 Å below where it would touch the slab from above (by covalent radii).", "energies_eV": {"barrier for hopping, in the easiest direction": {"RPBE": 0.404, "r²SCAN+rVV10": 0.188}, "adsorption energy": {"RPBE": -4.173, "r²SCAN+rVV10": -4.433}}, "rates_per_second": {"about": "At 25, 100, 250 and 400 °C, for crossing one copy of that saddle from the site that its barrier counts from, by transition-state theory with no tunnelling or recrossing. Every method takes RPBE's prefactors, which treat the adatom alone, on a held slab, as a quantum harmonic oscillator. The prefactors haven't been checked against measurements, and an error of 0.1 eV in a barrier changes a rate 49-fold at 25 °C and 5.6-fold at 400 °C.", "hopping, in the easiest direction": {"prefactor": "3.4e12, 3.4e12, 3.3e12, 3.3e12 (from vibrations of 2.6, 3.9 and 5.8 THz at the site, and 3.2 and 5.5 THz across the saddle)", "RPBE": "5.0e5, 1.2e7, 4.3e8, 3.2e9", "r²SCAN+rVV10": "2.2e9, 9.7e9, 5.2e10, 1.3e11"}}, "routes_in_RPBE": {"barrier for hopping, in the easiest direction": "Routes of this height span the whole plane. On the corrected potential one of them has 3 moves, of 0.5, 2.3 and 2.3 Å, and advances by (-2.5, -4.4) Å."}, "sites_and_saddles_in_RPBE": {"lowest site": {"place": "0.2 Å from an hcp hollow (above an atom of the second layer)", "nearest_neighbours_A": "1 Si at 2.26, 2 Co at 2.34", "height_over_the_clean_slab's_outermost_atom_A": 1.61, "most_displaced_atom_of_the_slab": "Si, by 0.29 Å", "adatom's_Bader_charge_e": -0.5, "adatom's_Hirshfeld_moment_muB_along_the_top_layer's": 1.35, "change_in_the_work_function_eV": -0.39, "atoms_around_the_adatom_A": "Ru 0.00 0.00 0.00; Si 1.33 -0.77 -1.66; Co -0.23 1.66 -1.63; Co -1.55 -0.63 -1.63; Co 2.33 1.54 -1.64; Co -0.17 -2.80 -1.64; Co -2.71 1.56 -1.65; Co -0.17 0.09 -3.61; Co 3.70 -0.65 -1.67; Co 2.40 -2.88 -1.67"}, "saddle of the hop": {"energy_over_the_lowest_site_eV": 0.404, "place": "0.3 Å from a bridge", "nearest_neighbours_A": "2 Co at 2.33, 1 Co at 2.54", "height_over_the_clean_slab's_outermost_atom_A": 1.8, "most_displaced_atom_of_the_slab": "Co, by 0.11 Å", "adatom's_Bader_charge_e": -0.04, "adatom's_Hirshfeld_moment_muB_along_the_top_layer's": 2.24, "change_in_the_work_function_eV": -0.43, "adatom's_rough_share_of_the_motion_along_the_path": 0.83, "atoms_around_the_adatom_A": "Ru 0.00 0.00 0.00; Co -0.96 -1.03 -1.86; Co 0.41 1.34 -1.86; Co 1.60 -0.93 -1.74; Si -2.11 1.22 -1.74; Si 2.89 1.25 -1.81; Si 0.36 -3.13 -1.81; Co 0.36 -0.21 -3.84; Co -0.91 3.44 -1.84; Co -3.44 -0.94 -1.84"}, "other site 1": {"energy_over_the_lowest_site_eV": 0.381, "place": "an hcp hollow (above an atom of the second layer)", "nearest_neighbours_A": "1 Co at 2.38, 2 Co at 2.39", "height_over_the_clean_slab's_outermost_atom_A": 1.83, "most_displaced_atom_of_the_slab": "Co, by 0.07 Å", "adatom's_Bader_charge_e": -0.03, "adatom's_Hirshfeld_moment_muB_along_the_top_layer's": 2.32, "change_in_the_work_function_eV": -0.43, "atoms_around_the_adatom_A": "Ru 0.00 0.00 0.00; Co -1.31 -0.76 -1.85; Co 0.00 1.51 -1.85; Co 1.31 -0.76 -1.84; Si -2.50 1.45 -1.83; Si 0.00 -2.90 -1.83; Si 2.51 1.45 -1.84; Co 0.00 0.00 -3.86"}}, "clean_surface": {"work_function_eV": {"RPBE": 4.63, "r²SCAN+rVV10": 4.66}, "top_layer's_d_band_centre_from_the_Fermi_level_eV": {"RPBE": {"Co": -1.38}}, "largest_Hirshfeld_moment_of_an_atom_muB": {"RPBE": 1.82, "r²SCAN+rVV10": 1.83}}, "free_atom": {"moment_muB": {"RPBE": 4.0, "r²SCAN+rVV10": 4.0}}, "run_times": ["r²SCAN+rVV10 relaxation of a bulk metal in the DFT code (2 atoms): 14 s on 8 vCPUs (AMD EPYC).", "r²SCAN+rVV10 relaxation of a clean slab (64 atoms): 299 s on 16 vCPUs (AMD EPYC).", "RPBE relaxation of a bulk metal in the DFT code (2 atoms): 13 s on 8 vCPUs (AMD EPYC).", "RPBE relaxation of a clean slab, 2 runs (64 atoms): 57 to 150 s each on 16 vCPUs (AMD EPYC).", "search for sites and paths on the learned potential PET-OMat-S v1.0.0 (65 atoms): 198 s on 8 vCPUs (Intel Xeon).", "RPBE single points that steer the search in the DFT code, 7 runs (65 atoms): 99 to 330 s each on 16 vCPUs (AMD EPYC, AMD EPYC 9755, Intel Xeon).", "search for sites and paths on the learned potential PET-OMat-S v1.0.0, corrected to the DFT points so far, 3 runs (65 atoms): 141 to 213 s each on 8 vCPUs (AMD EPYC, Intel Xeon).", "RPBE points that settle a minimum, and its search for lower states, in the DFT code, 3 runs (65 atoms): 167 to 368 s each on 16 vCPUs (AMD EPYC, AMD EPYC 9755, Intel Xeon).", "RPBE points that settle a saddle, and its search for lower states, in the DFT code, 2 runs (65 atoms): 225 to 428 s each on 16 vCPUs (AMD EPYC).", "RPBE single point of a clean slab, with the search for lower states, in the DFT code (64 atoms): 350 s on 16 vCPUs (Intel Xeon).", "RPBE states of a free atom in the DFT code (1 atoms): 16 s on 8 vCPUs (AMD EPYC).", "RPBE single points for the adatom's vibrations in the DFT code, 2 runs (65 atoms): 227 to 562 s each on 16 vCPUs (AMD EPYC, AMD EPYC 9755).", "r²SCAN+rVV10 single point of a clean slab, with the search for lower states, in the DFT code (64 atoms): 279 s on 16 vCPUs (AMD EPYC).", "r²SCAN+rVV10 states of a free atom in the DFT code (1 atoms): 43 s on 8 vCPUs (AMD EPYC).", "r²SCAN+rVV10 points that settle a minimum, and its search for lower states, in the DFT code (65 atoms): 1,327 s on 16 vCPUs (Intel Xeon).", "r²SCAN+rVV10 points that settle a saddle, and its search for lower states, in the DFT code (65 atoms): 1,107 s on 16 vCPUs (AMD EPYC 9755)."]}